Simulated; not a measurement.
{"formula": "Rh2MnSn", "space_group": "I4/mmm", "property": "relaxed structure and ground state", "method": {"name": "rev-vdW-DF2", "program": "VASP 6.6.1", "in_general": "The crystal is relaxed with density functional theory in VASP, a plane-wave PAW code, using rev-vdW-DF2, a nonlocal van der Waals functional, with spin. DFT starts from a learned potential's guess (PET-MAD or PET-OMat) where that lies near the starting structure, and from the starting structure too where the guess goes far. A few collinear magnetic orders are tried wherever a moment survives, and the relaxation keeps the starting symmetry unless such an order lowers it. All this is at 0 K, for perfectly ordered crystals, without zero-point energy, spin–orbit coupling or a Hubbard U. VASP gives the energies, forces and stresses, and our own optimiser moves the atoms and the cell, with the stress corrected for the finite cutoff.", "caveats": ["This functional's exchange is a GGA's, which makes a magnetic insulator's gap far too narrow, or closes it. In our test rev-vdW-DF2 gave NiCl₂ 1.0 eV, where HSE06 gave 4.2."]}, "notes": ["This functional's exchange is a GGA's, which makes a magnetic insulator's gap far too narrow, or closes it. In our test rev-vdW-DF2 gave NiCl₂ 1.0 eV, where HSE06 gave 4.2."], "values": {"volume_Å3_per_atom": 15.2, "density_g_per_cm3": 10.37, "formation_energy_eV_per_atom": -0.403, "band_gap_eV": 0.0, "magnetic_order": "antiferromagnetic", "net_spin_moment_μB_per_formula_unit": 0.0, "largest_atomic_spin_moment_μB": 3.69}, "structure": {"cell": {"a": 4.196, "c": 6.906}, "sites": [["Rh", "4d", 0, 0.5, 0.25], ["Mn", "2a", 0, 0, 0], ["Sn", "2b", 0, 0, 0.5]], "relaxed_in": "rev-vdW-DF2", "starting_structure": "a measured one from the Crystallography Open Database", "before_relaxation": {"space_group": "Fm-3m", "cell": {"a": 6.242}, "sites": [["Rh", "8c", 0.25, 0.25, 0.25], ["Mn", "4a", 0, 0, 0], ["Sn", "4b", 0.5, 0.5, 0.5]]}}, "measured": ["The calculation began from the structure of COD 1539535 (Suits, Solid State Communications 18, 423, 1976)."], "notes_on_the_results": {"notes": ["Relaxed Rh₂MnSn: space group I4/mmm, 4 atoms in the primitive cell, 15.20 Å³ per atom, 10.37 g/cm³", "The crystal began in space group Fm-3m with 4 atoms in the primitive cell, and lost some of that symmetry.", "Neighbours: Rh has 4 Mn at 2.72 Å, 4 Sn at 2.72 Å and 4 Rh at 2.97 Å [cuboctahedron]. Mn has 8 Rh at 2.72 Å and 4 Sn at 2.97 Å [cuboctahedron]. Sn has 8 Rh at 2.72 Å and 4 Mn at 2.97 Å [cuboctahedron].", "Formation energy: −0.403 eV per atom, from fcc Rh (space group Fm-3m), antiferromagnetic γ-Mn (space group I4/mmm, not its usual form) and grey Sn (space group Fd-3m).", "Magnetism: antiferromagnetic, with no net moment. Spins are parallel out to 4.20 Å, and opposed in all of the Mn–Mn pairs at 4.55 Å and in none at 5.93 Å. The spins form alternating (001) layers, 3.5 Å apart. In the usual cubic axes of the undistorted crystal, they are (100) layers. The moments within atomic spheres, whose radii are about 0.4 of each atom's shortest bond and so grow with it, are Mn ±3.69 μB.", "This is the lowest state found from six collinear starts. On the structure to which parallel spins first relaxed, rougher runs with fewer k-points give the states these energies in meV per Mn, by the share of Mn–Mn pairs that are opposed: parallel, 0; 1/4 at 4.42 Å and half at 6.25 Å, +38; this order (2/3 at 4.42 Å and none at 6.25 Å), +50; 2/3 at 4.42 Å and 1/3 at 6.25 Å, +52. With each relaxed and with the full k-points, this state lies 44 meV per Mn below parallel spins. The list leaves out further states, from +61 up.", "This order ends lower than in the list, after a relaxation that strains the crystal by up to 10.0%.", "Parallel spins gain 13.8 meV per Mn by a distortion that changes the crystal's symmetry, to which an opposed order led, and the comparison allows for that.", "Band gap (rev-vdW-DF2): none, so it is a metal. Its electrons could fill whole bands, but these overlap the next by at least 1.13 eV. The density of states at the Fermi level, averaged over about 0.1 eV, is 0.22 per eV per atom."]}, "run_times": {"this_calculation": ["VASP, rev-vdW-DF2 single point, 10 runs (spin-polarised): from 22 s (4 atoms, 432 k-points, light settings) to 3.4 min (8 atoms, 384 k-points) on 16 vCPUs, summing to 14 min.", "VASP, rev-vdW-DF2 single point, 2 runs (16 atoms, 128 k-points, spin-polarised, light settings): 2.6 to 5.2 min each on 32 vCPUs (AMD EPYC).", "The learned potential PET-OMat, finite-difference Hessian to precondition DFT's relaxation, 6 runs: from 9 s (4 atoms) to 13 s (8 atoms) on 4 vCPUs (AMD EPYC), summing to 68 s.", "VASP, rev-vdW-DF2 relaxation, 6 runs (spin-polarised): from 85 s (4 atoms, 7×7×7 k-mesh, 2 steps) to 10 min (8 atoms, 150 k-points, 7 steps) on 16 vCPUs, summing to 33 min.", "VASP, rev-vdW-DF2 single point with band energies (8 atoms, 384 k-points, bands at 123 k-points, spin-polarised): 6.9 min on 16 vCPUs (AMD EPYC).", "Together these used 19 vCPU-hours."]}}